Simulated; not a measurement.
{"formula": "Hf6Os7Al16", "space_group": "Fm-3m", "property": "Bader charges", "method": {"name": "r²SCAN, with Bader's analysis of the density", "program": "our DFT code", "known_error": "In our tests on over 100 crystals, our DFT code's and VASP's mean charges of an element differed by 0.01 e in the median, and by about 0.3 e at most, in perchlorates, where our DFT code's match a calculation with all the electrons."}, "notes": ["Sites are numbered by element in the order of the structure's list, and are given only where an element's atoms differ by 0.05 e or more.", "A Bader charge is not an oxidation state: in a salt it's usually smaller, and in an alloy it also counts how the atoms share the space.", "Our own script averages the atoms' charges, and gives any maximum of the density on a bond between two like atoms of a non-metal or metalloid to those atoms.", "Electrons between the atoms, as in an electride, count as an atom's unless the density has a maximum there.", "The values leave out spin–orbit coupling."], "values": {"mean_charges_e": {"Hf": 1.4, "Os": -5.21, "Al": 1.76}, "charges_of_unlike_sites_e": {"Os1": -4.98, "Os2": -5.25, "Al1": 1.88, "Al2": 1.63}, "mean_basin_volumes_Å3": {"Hf": 16.1, "Os": 36.4, "Al": 6.8}}, "structure": {"cell": {"a": 12.261}, "sites": [["Hf", "24e", 0.2925, 0, 0], ["Os", "4a", 0, 0, 0], ["Os", "24d", 0, 0.25, 0.25], ["Al", "32f", 0.1197, 0.1197, 0.1197], ["Al", "32f", 0.3358, 0.3358, 0.3358]], "relaxed_in": "r²SCAN", "starting_structure": "a calculated one from the Materials Project"}, "ground_state": {"method": "r²SCAN", "program": "our DFT code", "energy_above_hull_meV_per_atom": 45, "magnetic_order": "none"}, "run_times": {"this_property": ["Our DFT code, r²SCAN single point with Bader charges (29 atoms, 6×6×6 k-mesh): 36 s on 16 vCPUs (AMD EPYC)."]}}